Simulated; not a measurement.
{"material": "amorphous SiO₂/largely crystalline HfO₂ with an oxide layer of 50% Ba and 50% La", "family": "dipole layers between amorphous silica and largely crystalline hafnia", "design": {"dopant": "Ba", "codopant": "La", "share": 50}, "added_cations_1e14_per_cm2": {"Ba": 3.63, "La": 3.63}, "method": "Learned potentials made this structure. NEP89 quenched the two films, and PET-MAD relaxed them, and then, with every mass set to 25 u, melted the middle of the stack at 5000 K, held it at 3200 K for 4.5 ps, cooled it to 1400 K in 9 ps and then to 100 K, and relaxed it. r²SCAN at 500 eV (PAW, Γ point, dipole correction) then relaxed it for up to 12 steps, towards 0.12 eV/Å. Atoms tagged 0 stayed where the potentials put them, and those tagged 2 moved as one body. The undoped stacks' and crystalline oxides' values were calculated beforehand in the DFT code, with the same PAW files. A threshold shift is the vacuum step of a blank, which is the same stack with a layer of HfO₂, less this stack's.", "check_against_measurements": "This method missed its check: for six elements, differences between mean shifts were 0.32 V off, where 0.25 was allowed and predicting no change gives 0.44. That supports a large change's direction, and not its size. The other quantities are unchecked. No measured shift was compared for Ba.", "limits": "There is no silicon channel, gate metal or fixed charge, and the layer was put at the interface by hand. The potentials have no explicit long-range electrostatics. PET-MAD's energies favour large dipoles more than r²SCAN's do, so it probably exaggerates differences between layers. The slab's free faces can set its gap. The melt's height is fixed by an assumed volume for each oxide, which the added thickness mostly repeats.", "note": "This is one small glass. Its step scatters from glass to glass by 0.6 to 1.2 V, depending on the layer, so only the mean of many is a prediction. A state's shares are as the DFT code divides it among the atoms, and another division would give other shares.", "zero_of_the_shifts": "The blank only adds HfO₂ to HfO₂, which should shift nothing, yet its vacuum step lies 0.26 ± 0.05 V from that of the stack with no layer, for an unknown cause. So the zero of these shifts is unsure by about that much, and those from the blank were mostly more negative than the measured ones.", "threshold_shift_of_all_cells_V": {"mean": -1.017, "standard_error": 0.071, "cells": 128, "mean_from_the_stack_with_no_layer": -0.752}, "r2SCAN": {"vacuum_step_hafnia_less_silica_eV": -1.428, "slab_gap_eV": 4.364, "highest_filled_state_shares": {"Si": 0.01, "O": 0.94, "Hf": 0.02, "La": 0.01, "Ba": 0.02}, "lowest_empty_state_shares": {"Si": 0.01, "O": 0.38, "Hf": 0.11, "La": 0.3, "Ba": 0.19}, "threshold_shift_V": -0.413, "largest_force_left_eV_per_angstrom": 0.428, "dopants": {"Ba": {"effective_coordination_number": 5.84, "oxygen_bond_angstrom": 2.696, "share_of_its_oxygens_on_Si": 0.48, "share_of_its_oxygens_on_Hf": 0.62}, "La": {"effective_coordination_number": 5.18, "oxygen_bond_angstrom": 2.392, "share_of_its_oxygens_on_Si": 0.52, "share_of_its_oxygens_on_Hf": 0.57}}, "Si_O_Si_bridges": 42, "oxygens_on_one_Si": 12, "O_O_bonds": 0}, "structure_from_the_learned_potentials": {"cell_angstrom": [10.5, 10.5, 30.0], "elements": "Si O O O O Si Si O O O Si O Si O O Si Si O Si Si O O O O O O O Si O O Si O O O O O O O Si O Si Si O O Si O Si O O O O Si O O O O Si O O O Si O O Si O O Si O O Si Si Si O O O O Hf O O Hf Hf O O O O O Hf O O O O O Hf O O O Hf O O O O O O Hf O O Hf Hf Hf O O O O O Hf O O Hf Hf Hf O O Hf O O Hf O O O O Hf Hf O O Hf O Hf O Hf Hf O Hf Hf O O O O La O O O Ba Ba O O Ba Ba La La La O O", "tags": "111110100100100011010101010011010011110010011010100100100001111001011011112111211211121112121122212211112122121221111112222221212122112222122222111111111111111111", "positions_angstrom": [[0.424, 0.332, 14.502], [4.571, 9.624, 14.251], [2.517, 8.312, 11.066], [7.678, 9.749, 12.346], [9.518, 3.62, 12.722], [1.683, 9.349, 6.072], [9.203, 6.771, 9.8], [3.358, 4.165, 8.667], [4.925, 0.256, 5.829], [8.604, 8.051, 10.607], [9.61, 0.079, 6.256], [5.833, 0.377, 8.296], [3.716, 1.226, 11.614], [0.012, 7.313, 8.948], [5.95, 8.423, 5.5], [5.747, 9.278, 8.566], [8.301, 2.229, 10.155], [3.609, 4.615, 12.242], [7.364, 8.308, 6.344], [6.662, 0.551, 11.953], [2.105, 6.207, 7.915], [9.644, 10.291, 15.314], [8.967, 1.576, 6.078], [1.362, 1.315, 15.416], [4.511, 8.769, 7.621], [5.233, 8.709, 9.994], [7.072, 8.589, 7.927], [4.584, 9.181, 6.026], [9.807, 1.96, 10.727], [2.433, 0.238, 11.895], [1.116, 0.447, 8.377], [5.099, 0.319, 11.531], [8.209, 4.13, 6.768], [3.106, 8.949, 5.348], [9.138, 7.916, 13.422], [1.26, 5.269, 13.129], [7.343, 1.029, 10.574], [7.426, 5.183, 12.889], [8.014, 2.541, 7.0], [8.266, 6.064, 8.668], [8.948, 8.717, 12.054], [0.682, 6.831, 7.543], [0.907, 7.991, 6.465], [0.128, 9.165, 11.843], [4.573, 7.982, 13.897], [1.533, 2.036, 8.362], [10.446, 2.421, 12.153], [8.243, 2.182, 8.572], [1.657, 5.153, 10.441], [2.145, 10.183, 7.384], [6.48, 2.259, 6.592], [1.555, 9.631, 11.151], [10.131, 0.107, 7.813], [10.202, 5.732, 6.887], [10.425, 1.185, 13.198], [7.892, 6.78, 6.175], [8.597, 5.654, 7.119], [3.987, 2.076, 7.402], [8.492, 9.428, 5.936], [9.418, 5.683, 11.0], [2.054, 4.529, 11.922], [3.847, 6.468, 9.884], [7.757, 3.63, 10.795], [5.31, 1.259, 7.033], [0.48, 10.253, 5.378], [3.52, 1.94, 10.102], [3.064, 2.584, 8.6], [1.155, 10.244, 9.77], [4.708, 7.675, 12.269], [2.675, 5.5, 9.235], [4.114, 7.795, 10.782], [8.52, 4.631, 11.895], [0.534, 4.005, 16.992], [5.757, 5.501, 18.898], [1.959, 9.326, 22.838], [3.807, 2.692, 20.726], [7.034, 9.418, 18.916], [1.738, 5.788, 18.854], [8.958, 9.326, 22.836], [3.709, 9.706, 18.861], [1.737, 6.858, 20.53], [3.71, 9.0, 24.65], [3.778, 0.136, 20.918], [0.161, 5.393, 21.002], [0.197, 0.574, 20.945], [1.955, 1.353, 22.636], [7.302, 4.062, 19.217], [3.153, 9.414, 16.941], [3.727, 5.856, 20.864], [5.458, 4.074, 22.836], [5.294, 3.96, 15.405], [8.959, 4.078, 22.84], [5.635, 6.744, 20.448], [2.174, 0.563, 18.808], [3.708, 1.307, 24.59], [0.208, 6.559, 24.601], [3.71, 10.438, 23.12], [9.232, 2.936, 19.279], [7.209, 6.558, 24.596], [1.96, 4.077, 22.835], [7.454, 7.91, 20.241], [7.139, 0.114, 20.959], [3.191, 7.313, 14.387], [5.45, 1.529, 20.475], [0.211, 3.748, 24.649], [2.482, 8.399, 19.646], [5.458, 7.853, 24.226], [0.208, 10.44, 23.121], [3.184, 0.054, 15.38], [7.207, 3.748, 24.651], [7.157, 2.644, 20.676], [0.208, 9.001, 24.649], [8.956, 1.354, 22.639], [1.493, 3.17, 19.676], [5.763, 2.48, 16.682], [5.505, 2.873, 18.724], [8.71, 0.147, 18.838], [8.828, 1.316, 20.479], [8.992, 6.659, 20.565], [8.958, 7.854, 24.227], [8.96, 6.605, 22.642], [3.71, 6.557, 24.598], [5.458, 2.602, 24.226], [5.456, 1.353, 22.64], [0.208, 1.307, 24.593], [2.058, 1.482, 20.533], [7.207, 8.999, 24.651], [7.432, 8.635, 17.165], [5.456, 6.601, 22.643], [5.508, 0.301, 18.784], [8.959, 2.602, 24.225], [1.958, 7.855, 24.23], [6.964, 1.081, 16.125], [7.228, 5.405, 21.005], [0.209, 5.192, 23.127], [5.46, 9.324, 22.834], [3.71, 5.191, 23.125], [7.209, 1.306, 24.597], [0.179, 4.423, 18.825], [7.209, 5.19, 23.124], [1.957, 6.605, 22.645], [1.959, 2.602, 24.222], [7.21, 10.44, 23.123], [3.708, 3.748, 24.65], [7.431, 3.692, 17.235], [1.439, 2.989, 11.943], [6.771, 1.545, 13.188], [3.585, 4.257, 19.096], [8.866, 5.551, 18.866], [3.964, 1.667, 16.229], [1.529, 9.65, 14.303], [2.432, 3.686, 15.05], [9.344, 2.052, 16.685], [5.959, 7.56, 14.597], [5.182, 8.284, 19.268], [7.029, 6.068, 16.212], [0.379, 9.313, 18.108], [1.076, 7.444, 13.52], [5.583, 3.709, 13.059], [7.27, 9.654, 14.968], [3.847, 2.065, 12.97], [10.468, 7.895, 20.2]]}, "structure_after_r2SCAN": {"cell_angstrom": [10.5, 10.5, 30.0], "elements": "Si O O O O Si Si O O O Si O Si O O Si Si O Si Si O O O O O O O Si O O Si O O O O O O O Si O Si Si O O Si O Si O O O O Si O O O O Si O O O Si O O Si O O Si O O Si Si Si O O O O Hf O O Hf Hf O O O O O Hf O O O O O Hf O O O Hf O O O O O O Hf O O Hf Hf Hf O O O O O Hf O O Hf Hf Hf O O Hf O O Hf O O O O Hf Hf O O Hf O Hf O Hf Hf O Hf Hf O O O O La O O O Ba Ba O O Ba Ba La La La O O", "tags": "111110100100100011010101010011010011110010011010100100100001111001011011112111211211121112121122212211112122121221111112222221212122112222122222111111111111111111", "positions_angstrom": [[0.394, 0.695, 14.309], [4.4, 9.872, 13.982], [2.565, 8.335, 10.745], [7.777, 9.714, 12.385], [9.446, 3.649, 12.754], [1.683, 9.349, 6.072], [9.227, 6.747, 9.795], [3.358, 4.165, 8.667], [4.925, 0.256, 5.829], [8.66, 7.955, 10.716], [9.61, 0.079, 6.256], [5.833, 0.377, 8.296], [3.786, 1.126, 11.525], [0.012, 7.313, 8.948], [5.95, 8.423, 5.5], [5.747, 9.278, 8.566], [8.392, 2.259, 10.127], [3.52, 4.746, 12.354], [7.364, 8.308, 6.344], [6.811, 0.498, 11.877], [2.105, 6.207, 7.915], [9.594, 10.94, 15.202], [8.967, 1.576, 6.078], [1.345, 1.88, 14.946], [4.511, 8.769, 7.621], [5.284, 8.672, 9.986], [7.072, 8.589, 7.927], [4.584, 9.181, 6.026], [9.955, 2.338, 10.55], [2.549, 0.114, 11.86], [1.116, 0.447, 8.377], [5.256, 0.392, 11.354], [8.209, 4.13, 6.768], [3.106, 8.949, 5.348], [9.206, 7.922, 13.527], [1.196, 5.704, 13.056], [7.669, 0.929, 10.593], [7.406, 5.312, 12.698], [8.014, 2.541, 7.0], [8.266, 6.064, 8.668], [9.074, 8.683, 12.119], [0.682, 6.831, 7.543], [0.907, 7.991, 6.465], [0.222, 9.064, 11.893], [4.541, 8.234, 13.863], [1.533, 2.036, 8.362], [10.485, 2.586, 12.063], [8.243, 2.182, 8.572], [1.632, 5.214, 10.411], [2.145, 10.183, 7.384], [6.48, 2.259, 6.592], [1.576, 9.555, 11.114], [10.131, 0.107, 7.813], [10.202, 5.732, 6.887], [10.428, 1.172, 12.82], [7.892, 6.78, 6.175], [8.597, 5.654, 7.119], [3.987, 2.076, 7.402], [8.492, 9.428, 5.936], [9.469, 5.552, 10.883], [1.972, 4.812, 11.959], [3.908, 6.393, 9.89], [7.682, 3.574, 10.806], [5.31, 1.259, 7.033], [0.48, 10.253, 5.378], [3.535, 1.935, 10.092], [3.064, 2.584, 8.6], [1.094, 10.335, 9.823], [4.616, 7.741, 12.271], [2.675, 5.5, 9.235], [4.118, 7.775, 10.736], [8.518, 4.625, 11.804], [0.284, 5.658, 16.19], [5.797, 6.804, 18.424], [1.976, 10.704, 22.302], [3.755, 4.104, 20.22], [7.097, 10.732, 18.594], [1.695, 7.175, 18.262], [8.975, 10.704, 22.301], [3.728, 10.975, 18.302], [1.745, 8.187, 20.011], [3.726, 10.378, 24.115], [3.788, 1.546, 20.386], [0.177, 6.678, 20.442], [0.244, 1.984, 20.406], [1.972, 2.732, 22.101], [7.298, 5.353, 18.636], [3.136, 10.235, 16.578], [3.735, 7.201, 20.339], [5.475, 5.453, 22.301], [5.363, 4.356, 14.903], [8.976, 5.456, 22.304], [5.682, 8.068, 19.953], [2.228, 1.854, 18.242], [3.725, 2.686, 24.055], [0.224, 7.938, 24.066], [3.727, 11.817, 22.584], [9.334, 4.276, 18.766], [7.226, 7.936, 24.06], [1.976, 5.456, 22.3], [7.471, 9.247, 19.937], [7.146, 1.494, 20.448], [3.26, 7.455, 14.495], [5.409, 2.911, 19.975], [0.228, 5.126, 24.114], [2.528, 9.777, 19.3], [5.475, 9.232, 23.691], [0.224, 11.819, 22.586], [3.206, 0.689, 14.844], [7.224, 5.127, 24.116], [7.167, 3.997, 20.116], [0.224, 10.38, 24.114], [8.973, 2.733, 22.104], [1.579, 4.439, 18.737], [5.805, 3.129, 16.459], [5.411, 4.177, 18.25], [8.772, 1.479, 18.388], [8.868, 2.7, 19.96], [8.994, 7.925, 20.019], [8.975, 9.233, 23.692], [8.976, 7.984, 22.107], [3.727, 7.936, 24.063], [5.475, 3.981, 23.69], [5.473, 2.732, 22.105], [0.225, 2.686, 24.057], [2.087, 2.855, 19.93], [7.224, 10.378, 24.115], [7.677, 9.663, 17.083], [5.473, 7.98, 22.107], [5.546, 1.661, 18.236], [8.975, 3.981, 23.69], [1.974, 9.234, 23.695], [7.133, 1.864, 15.896], [7.268, 6.714, 20.491], [0.226, 6.571, 22.592], [5.476, 10.703, 22.299], [3.726, 6.57, 22.59], [7.226, 2.685, 24.062], [0.182, 5.776, 18.169], [7.226, 6.568, 22.589], [1.974, 7.984, 22.11], [1.976, 3.981, 23.687], [7.227, 11.819, 22.588], [3.725, 5.127, 24.115], [7.447, 4.525, 16.812], [1.437, 3.253, 12.102], [6.813, 1.531, 13.092], [3.647, 5.696, 18.538], [8.856, 6.83, 18.294], [4.108, 2.172, 15.845], [1.414, 9.932, 14.367], [2.645, 4.251, 14.931], [9.399, 3.022, 16.194], [5.962, 8.044, 14.576], [5.238, 9.668, 18.874], [7.572, 6.382, 15.081], [0.404, 10.52, 17.654], [0.986, 7.529, 14.382], [5.572, 3.73, 12.76], [7.235, 10.254, 14.948], [3.851, 1.976, 12.906], [10.468, 9.19, 19.723]]}, "run_times": ["melt and quench of 2 cells with the learned potential PET-MAD, 64 runs (162 atoms): 1,986 to 5,332 s each on 4 vCPUs (AMD EPYC, Intel Xeon).", "r²SCAN relaxation, 128 runs (162 atoms): 138 to 1,000 s each on 16 vCPUs (AMD EPYC, Intel Xeon).", "HSE06 single point, 4 runs (162 atoms): 457 to 751 s each on 16 vCPUs (AMD EPYC)."]}